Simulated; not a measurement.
{"formula": "Zn2NCl", "space_group": "Pna2_1", "property": "refractive index and optical absorption", "method": {"name": "r²SCAN by independent particles, moved to HSE06's gap, without excitons, local fields, phonons or spin–orbit coupling", "program": "dft", "known_error": "In our tests on 54 crystals with direct gaps over 1.2 eV, it missed the refractive index measured below the gap by 3% on average, while Abbe numbers were about a quarter too high, and absorption near the edge was often only half the measured."}, "notes": ["The onsets share the error of HSE06's gap. In our tests on 150 semiconductors to which it gave 1 to 4 eV, HSE06 missed the measured gap by 0.3 eV on average, and was up to about 1 eV too narrow in ionic ones.", "The remaining notes are on the crystal's structure and ground state.", "The gap in r²SCAN is typically 20 to 30% too narrow, by our tests."], "values": {"refractive_index_at_long_wavelengths": 2.02, "electronic_permittivity": 4.09, "refractive_index_at_589_nm": 2.08, "refractive_index_at_589_nm_by_polarisation": {"along a": 2.05, "along b": 2.09, "along c": 2.09}, "birefringence_at_long_wavelengths": 0.04, "birefringence_at_589_nm": 0.039, "abbe_number": 26, "onset_of_direct_absorption_at_1_per_μm_eV": 3.83, "onset_above_band_gap_eV": 0.22, "onset_of_direct_absorption_at_10_per_μm_eV": 4.86, "direct_absorption_at_589_nm_per_μm": 0, "efficiency_of_an_ideal_solar_cell_0.5_μm_thick_by_direct_absorption_percent": 0.3}, "structure": {"cell": {"a": 6.116, "b": 7.416, "c": 5.952}, "sites": [["Zn", "4a", 0.016, 0.025, 0], ["Zn", "4a", 0.1092, 0.6668, 0.1918], ["N", "4a", 0.0821, 0.1289, 0.725], ["Cl", "4a", 0.0856, 0.6147, 0.735]], "relaxed_in": "r²SCAN", "starting_structure": "a calculated one from the Materials Project"}, "ground_state": {"method": "r²SCAN", "program": "dft", "energy_above_hull_meV_per_atom": 0, "magnetic_order": "none"}, "notes_on_the_results": {"notes": ["Every transition is moved up by 0.99 eV, which makes the least direct gap 3.62 eV, as in HSE06. That is also its band gap, to within 0.02 eV.", "The transition across r²SCAN's least direct gap, at Γ, is weak: its Kane energy 2|p|²/m is 0.14 eV, as a mean over polarisations (0.00 along a, 0.00 along b and 0.41 along c). The first transition at that point whose mean Kane energy is 1 eV or more lies 0.17 eV higher.", "Some polarisation reaches 1 per μm at 3.79 eV, and at 4.41 eV all of them do, a spread of 0.61 eV. By axis, it is first reached at 3.79 eV along a, 3.84 eV along b and 4.41 eV along c.", "Up to 11 eV, the mean ε₂, smoothed, has peaks of 6.0 at 7.8 eV and 5.1 at 10.0 eV."]}, "run_times": {"this_property": ["HSE06 single point with band energies (16 atoms, 32 k-points, bands at 1 k-point): 68 s on 16 vCPUs (Intel Xeon).", "r²SCAN single point with independent-particle optics, 2 runs (16 atoms, 72 k-points): 42 s (1 k-point for the optics, 28 empty bands) and 10 min (55 empty bands) on 4 vCPUs.", "Together these used 62 vCPU-minutes."]}}